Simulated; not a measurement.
{"series": "Loss of Cl from SiClZ3 as a radical, in the gas", "what_changes": "the ligand Z, which stays", "about": "These values are gathered from the members' own records, and the series may have further members that aren't given here. A pair of members is compared in the methods that have both. The methods disagree on it if two put it in opposite orders, each by more than any stated margin, and it's otherwise too close to tell if one is within that margin. Signs are counted likewise. A percentage is null where the mean size is within the margin. Agreement between methods doesn't show that they're right.", "quantities": [{"quantity": "the reaction's enthalpy at 298 K, in kJ/mol", "methods_and_checks": ["Single points, in Gaussian bases, on PBE0-D3(BJ) structures, with shared vibrational and spin–orbit terms. CCSD(T) is in a triple-zeta basis, with MP2's correction to quadruple zeta. A member may never have been made. The check that follows covers only the members that are marked as within it. On 36 measured main-group bond enthalpies (nearly all to H, halogens or alkyls, and none of them to Ga or In), ωB97M-V is off by a mean of 10 kJ/mol (3.1%), and passes the marks that were set beforehand."], "members": [{"member": "SiH3Cl (Z = H)", "note": "It's within the check.", "ωB97M-V": 460.5, "PBE0-D3(BJ)": 444.8, "r²SCAN-D4": 442.6, "ωB97M(2)": 455.4, "CCSD(T)": 447.8}, {"member": "SiMe3Cl (Z = Me)", "note": "It's within the check.", "ωB97M-V": 501.9, "PBE0-D3(BJ)": 481.5, "r²SCAN-D4": 481.4, "ωB97M(2)": 495.1, "CCSD(T)": 486.7}, {"member": "SiF3Cl (Z = F)", "note": "It's within the check.", "ωB97M-V": 497.4, "PBE0-D3(BJ)": 478.7, "r²SCAN-D4": 480.1, "ωB97M(2)": 489.2, "CCSD(T)": 488.2}, {"member": "SiCl4 (Z = Cl)", "note": "It's within the check.", "ωB97M-V": 462.3, "PBE0-D3(BJ)": 443.7, "r²SCAN-D4": 441.7, "ωB97M(2)": 458.3, "CCSD(T)": 452.2}, {"member": "SiCl(NH2)3 (Z = NH2, amido)", "note": "It's within the check.", "ωB97M-V": 507.7, "PBE0-D3(BJ)": 487.2, "r²SCAN-D4": 486.0, "ωB97M(2)": 502.1, "CCSD(T)": 495.2}, {"member": "SiCl(NMe2)3 (Z = NMe2, dimethylamido)", "note": "It's within the check.", "ωB97M-V": 508.2, "PBE0-D3(BJ)": 485.8, "r²SCAN-D4": 481.4, "ωB97M(2)": 499.9, "CCSD(T)": 492.7}, {"member": "SiCl(OH)3 (Z = OH, hydroxo)", "note": "It's within the check.", "ωB97M-V": 503.0, "PBE0-D3(BJ)": 484.0, "r²SCAN-D4": 483.1, "ωB97M(2)": 495.7, "CCSD(T)": 491.7}, {"member": "SiCl(OMe)3 (Z = OMe, methoxo)", "note": "It's within the check.", "ωB97M-V": 513.4, "PBE0-D3(BJ)": 492.6, "r²SCAN-D4": 490.8, "ωB97M(2)": 505.1, "CCSD(T)": 500.7}, {"member": "SiCl(OiPr)3 (Z = OiPr, isopropoxo)", "note": "It's within the check.", "ωB97M-V": 517.3, "PBE0-D3(BJ)": 496.2, "r²SCAN-D4": 494.6, "ωB97M(2)": 508.8, "CCSD(T)": 503.9}], "agreement": {"margin": 4.0, "all methods": {"on_each_member's_sign": {"agree": 9, "disagree": 0}, "on_each_pair's_order": {"agree": 25, "disagree": 0, "too_close_to_tell": 11}}, "PBE0-D3(BJ) against ωB97M-V": {"on_each_member's_sign": {"agree": 9, "disagree": 0}, "on_each_pair's_order": {"agree": 29, "disagree": 0, "too_close_to_tell": 7}, "mean_difference": -19.7, "mean_absolute_difference_as_percent_of_the_mean_size": 4.0, "mean_absolute_difference_in_changes_between_members_as_percent_of_their_mean_size": 9.8}, "r²SCAN-D4 against ωB97M-V": {"on_each_member's_sign": {"agree": 9, "disagree": 0}, "on_each_pair's_order": {"agree": 26, "disagree": 0, "too_close_to_tell": 10}, "mean_difference": -21.1, "mean_absolute_difference_as_percent_of_the_mean_size": 4.2, "mean_absolute_difference_in_changes_between_members_as_percent_of_their_mean_size": 14.5}, "ωB97M(2) against ωB97M-V": {"on_each_member's_sign": {"agree": 9, "disagree": 0}, "on_each_pair's_order": {"agree": 31, "disagree": 0, "too_close_to_tell": 5}, "mean_difference": -6.9, "mean_absolute_difference_as_percent_of_the_mean_size": 1.4, "mean_absolute_difference_in_changes_between_members_as_percent_of_their_mean_size": 8.4}, "CCSD(T) against ωB97M-V": {"on_each_member's_sign": {"agree": 9, "disagree": 0}, "on_each_pair's_order": {"agree": 28, "disagree": 0, "too_close_to_tell": 8}, "mean_difference": -12.5, "mean_absolute_difference_as_percent_of_the_mean_size": 2.5, "mean_absolute_difference_in_changes_between_members_as_percent_of_their_mean_size": 11.0}}}, {"quantity": "the length of the bond that breaks, in Å", "methods_and_checks": ["Relaxed in PBE0-D3(BJ), in the DFT code. On 33 measured gas-phase bond lengths, PBE0-D3(BJ) is off by a mean of 0.009 Å (0.5%), and passes the marks that were set beforehand."], "members": [{"member": "SiH3Cl (Z = H)", "PBE0-D3(BJ)": 2.055}, {"member": "SiMe3Cl (Z = Me)", "PBE0-D3(BJ)": 2.082}, {"member": "SiF3Cl (Z = F)", "PBE0-D3(BJ)": 2.0}, {"member": "SiCl4 (Z = Cl)", "PBE0-D3(BJ)": 2.022}, {"member": "SiCl(NH2)3 (Z = NH2, amido)", "PBE0-D3(BJ)": 2.075}, {"member": "SiCl(NMe2)3 (Z = NMe2, dimethylamido)", "PBE0-D3(BJ)": 2.093}, {"member": "SiCl(OH)3 (Z = OH, hydroxo)", "PBE0-D3(BJ)": 2.059}, {"member": "SiCl(OMe)3 (Z = OMe, methoxo)", "PBE0-D3(BJ)": 2.063}, {"member": "SiCl(OiPr)3 (Z = OiPr, isopropoxo)", "PBE0-D3(BJ)": 2.069}]}]}